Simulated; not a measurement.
{"formula": "AgNO3", "space_group": "R3c", "property": "point defect", "of": {"defect": "Cd on Ag's site"}, "method": {"name": "r²SCAN supercell at one k-point, searched from several starting structures in PBEsol, relaxed in VASP, given its energies by single points in our DFT code, corrected for its size, and set against HSE06's band edges", "program": "VASP 6.6.1 for the supercells' structures, with our DFT code for their energies, our DFT code for the band edges and the permittivity, and pydefect 0.10.1 for the correction", "known_error": "Twenty donors' levels were 0.15 eV from measured ones on average, but the seven deeper than 0.1 eV were 0.4 off and the worst 1.4; formation energies were 0.5 eV off for Schottky and Frenkel pairs, nearly all in halides, and a like calculation of neutral oxygen vacancies was 0.8 eV off. All those tests but the oxygen vacancies' had VASP's energies for the supercells, and not our DFT code's. The cells weren't relaxed again in our DFT code, which would usually change the energies only slightly."}, "notes": ["Charges from +1 to −1 were calculated, in a supercell of 60 atoms whose images lie 9.6 Å apart. There, at one mean-value k-point, away from Γ, VASP relaxed ten defect structures with PBEsol, and then, with r²SCAN, the best at each charge that the defect held. A relaxation stops, often at its first step in the second functional, once it is predicted to gain under 4 meV more in the first or 8 meV in the second, and that gain is counted. One that runs out of steps may have up to 50 meV left. The size correction (after Kumagai and Oba) uses a static permittivity of 7.4 to 7.5 by axis.", "The remaining notes are on the crystal's structure and ground state.", "r²SCAN puts Cu's and Ag's filled d levels too high, so such a compound's gap is typically 0.8 to 1.5 eV too narrow, and can close."], "caution": "Some of these results are doubtful; see the notes after them.", "structure": {"cell": {"a": 5.155, "c": 16.388}, "sites": [["Ag", "6a", 0, 0, 0], ["N", "6a", 0, 0, 0.2246], ["O", "18b", 0.1263, 0.3981, 0.3907]], "relaxed_in": "r²SCAN", "starting_structure": "a calculated one from the Materials Project"}, "values": {"host_band_gap_eV": 3.58, "stable_charges": [1, 0], "further_charges_may_be_stable": true, "transition_levels": [{"charges": "+1/0", "above_valence_band_eV": null, "below_conduction_band_eV": null}], "formation_energy_with_fermi_level_at_valence_band_top_eV": {"+1": -0.83, "0": null}, "formation_energy_with_fermi_level_in_mid_gap_eV": 0.96, "growth_for_these_energies": {"chemical_potentials_from_elements_at_0_K_eV": {"Cd": -2.81, "Ag": -0.24}, "in_equilibrium_with": ["N₂ gas at 1000 K and 1 bar", "solid AgO from the Materials Project", "solid Ag₆CdO₈(NO₃) (structure by analogy)"]}, "unpaired_electrons": {"+1": 0, "0": 1}}, "ground_state": {"method": "r²SCAN", "program": "our DFT code", "energy_above_hull_meV_per_atom": 0, "magnetic_order": "none"}, "notes_on_the_results": {"notes": ["Aligned by the mean electrostatic potential, HSE06's valence-band top lies 0.92 eV below r²SCAN's, and its conduction-band bottom 0.50 eV above r²SCAN's, whose gap is 2.16 eV with the supercell's settings. Unless it is said below, a deep level stays put while those edges move, so its depth changes by that edge's shift.", "The formation energies and levels are from single points in our DFT code with r²SCAN, at the same k-point, on the structures that VASP relaxed: the perfect cell's and the defect's at charges of +1 and −1, and also as the trapped electron distorts it. The elements' energies are our DFT code's too, as the chemical potentials are. The structures, the spins, the orbitals that decide which states count and the relaxation that follows a capture are VASP's. So are r²SCAN's own gap and band edges above.", "It isn't known whether the defect can turn negative.", "At a charge of +1, it has 6 O at 2.30 to 2.37 Å, where Ag had 6 O at 2.41 to 2.55 Å. At a charge of 0 the defect has the localised electron. 30% of its orbital is on one N, with 43% in all on three O nearby. The N's 3 bonds to O, of 1.26 to 1.28 Å, lengthen by 0.05 Å. The N moves 0.20 Å out of the plane of those three.", "By these energies the crystal can't form from N₂ and O₂ at 1000 K and 1 bar (−1.03 eV for N and −1.10 eV for O), so the growth that needs the least of those gases is taken, whether or not it is the best.", "The following capture's numbers are only for information, and aren't settled, since the energy of one of its two charges isn't. At a charge of 0 the defect can capture a hole from the valence-band top, which frees 2.72 eV. The atoms then move, by 4.2 amu^½ Å in mass-weighted distance, and give 1.06 eV to phonons, so the emission peaks at 1.66 eV. Of that relaxation, 0.28 eV is the correction for the cell's size, mostly for the ions' polarisation beyond it. The motion and its forces are only those within the cell. By the forces that set off that motion, the phonons' mean energy is 79 meV, and so the Huang–Rhys factor is 14. That makes the band 0.68 eV wide at half its height in the cold, and 0.71 eV at 300 K. The two states' parabolas cross 0.65 eV up, which is the classical barrier to capture without light. Any error in HSE06's gap passes into these energies.", "At a charge of −1 the extra electrons spread widely from each of the search's usual starting structures that settled in PBEsol, whose conduction band lies too low. So four distorted starting structures were relaxed again at a k-point where that band lies 0.15 eV higher. None gave a settled structure with those electrons localised in the gap. A DX centre isn't ruled out.", "At a charge of 0 the electron is loosely trapped. In our tests such ones came out up to 1.1 eV deeper than in HSE06, so that charge's energy and levels aren't settled.", "These numbers aren't settled, and are only for information. With the Fermi level at the valence-band top, the formation energy came out at 1.89 eV at a charge of 0. A localised carrier's energy is from an orbital of the distorted cell without it, and moves with its band edge from r²SCAN to HSE06. Counted from the valence-band top, the runs put the level (+1/0) at 2.72 eV.", "With the Fermi level less than 0.83 eV above the valence-band top its energy is below zero, so it would form until it had pushed the Fermi level back.", "Only the nearest neighbours are listed, so longer bonds may be left out. HSE06 often makes so wide a gap too narrow, by a few tenths of an eV or, in the widest, by over 2 eV, so levels may lie further from one edge or both than is given, and one just inside the true gap may be missed. The edges' error also passes into the formation energies of charged states, and of those with a shallow or localised carrier.", "Another form of this crystal is 4 meV per atom lower, so this one may be unstable to a distortion that this supercell can't hold."]}, "run_times": {"this_property": ["Our DFT code, r²SCAN single point, 5 runs: from 4 s (10 atoms, 108 k-points) to 14 s (60 atoms, 1 k-point, charged cell) on 4 vCPUs, summing to 57 s.", "Our DFT code, HSE06 single point with band energies (10 atoms, 108 k-points, bands at 1 k-point): 16 s on 16 vCPUs (AMD EPYC).", "Our DFT code, r²SCAN single point with band energies (10 atoms, 196 k-points, bands at 4 k-points): 11 s on 4 vCPUs (Intel Xeon).", "Our DFT code, r²SCAN DFPT Γ-point phonons, permittivity and Born charges with their ground state (10 atoms, 128 k-points, further k-points of its own for the field's response): 27 s on 4 vCPUs (AMD EPYC 9R45).", "pydefect, finite-size charge corrections, 16 runs: 1 to 4 s each on 4 vCPUs, summing to 44 s.", "Our DFT code, r²SCAN single point with band energies (10 atoms, 196 k-points, bands at 16 k-points): 9 s on 4 vCPUs (Intel Xeon).", "Its runs, timed or not, include those on the perfect crystal, and any on an element, but not those behind its hull of competing phases."]}}